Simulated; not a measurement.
{"formula": "V3Pd2Pt3", "space_group": "Immm", "property": "relaxed structure and formation energy", "method": {"name": "r²SCAN", "program": "dft", "known_error": "On magnetic metals in our tests, it missed measured formation enthalpies by 0.08 eV per atom and volumes by 2% on average. Its competing phases and elements may have used any of our builds. Put on one zero, their energies agreed within 0.13 meV per atom in nine of ten, but about one magnetic run in fifty ended in another state."}, "notes": ["A learned potential took the relaxation's first steps, and DFT finished it. No distortion of lower symmetry was looked for, except any that an order of spins or orbitals brings, so the crystal may be unstable against one.", "The values with spin–orbit coupling rest on a further run, with no atom moved and the spins started along c. All the others leave it out.", "The hull is built from a list of measured and predicted phases of these elements, in the same method. Most of those were relaxed by a learned potential and then loosely by DFT, which in a few left the potential's cell as it was.", "In our tests the cohesive energies of 22 transition metals missed by 0.4 eV per atom on average, and a compound carries its elements' errors in proportion.", "The states at the Fermi level are averaged over about 0.1 eV.", "A label such as V1 counts that element's sites, in the structure's order.", "The formation energy is relative to bcc V, fcc Pd (ferromagnetic in r²SCAN, unlike the real metal; the moments lower that metal by about 10 meV per Pd atom) and fcc Pt.", "Our list of phases has no other structure of this formula, so none was compared.", "r²SCAN can give a metal moments that are too large, or that the real one lacks, and can choose the wrong order.", "r²SCAN's large moments on V made several metals' volumes over 5% too large in our tests."], "caution": "Some of these results are doubtful; see the notes after them.", "values": {"formation_energy_eV_per_atom": -0.486, "energy_above_hull_meV_per_atom": 57, "cohesive_energy_eV_per_atom": 5.39, "band_gap_eV": 0.0, "states_at_fermi_level_per_eV_per_atom": 0.9, "unenhanced_sommerfeld_coefficient_mJ_per_K2_per_mol_of_atoms": 2.13, "density_g_per_cm3": 13.52, "volume_Å3_per_atom": 14.59, "magnetic_order": "antiferromagnetic", "kind_of_order_is_decided_in_this_method": true, "net_moment_μB_per_formula_unit": 0.0, "formation_energy_with_spin_orbit_eV_per_atom": -0.479, "band_gap_with_spin_orbit_eV": 0.0, "states_at_fermi_level_with_spin_orbit_per_eV_per_atom": 0.91, "dimensions_of_bonding": 3, "is_polar": false, "nearest_neighbours_Å": {"V–Pd": 2.67, "V–Pt": 2.68}, "neighbours": {"V1": "8 Pt (4 at 2.68 and 4 at 2.72 Å) and 4 V at 2.81 Å [cuboctahedron]", "V2": "4 Pd (2 at 2.67 and 2 at 2.77 Å), 6 Pt (4 at 2.72 and 2 at 2.78 Å) and 2 V at 2.81 Å [cuboctahedron]", "Pd": "4 V (2 at 2.67 and 2 at 2.77 Å), 4 Pd at 2.72 Å and 4 Pt (2 at 2.80 and 2 at 2.82 Å) [cuboctahedron]", "Pt1": "8 V (4 at 2.72 and 4 at 2.78 Å) and 4 Pt at 2.72 Å [cuboctahedron]", "Pt2": "6 V (2 at 2.68 and 4 at 2.72 Å), 2 Pt at 2.72 Å and 4 Pd (2 at 2.80 and 2 at 2.82 Å) [cuboctahedron]"}, "lowest_mixture_of_other_formulas": [{"formula": "VPdPt", "space_group": "Cmcm", "share_of_atoms": 0.75, "formation_energy_eV_per_atom": -0.498, "structure_is_from": "our own calculations"}, {"formula": "VPt", "space_group": "Pmma", "share_of_atoms": 0.25, "formation_energy_eV_per_atom": -0.678, "structure_is_from": "the Materials Project"}], "energy_above_that_mixture_meV_per_atom": 57}, "structure": {"cell": {"a": 3.792, "b": 3.898, "c": 15.797}, "sites": [["V", "2a", 0, 0, 0], ["V", "4j", 0.5, 0, 0.3717], ["Pd", "4i", 0, 0, 0.2527], ["Pt", "2c", 0.5, 0.5, 0], ["Pt", "4j", 0.5, 0, 0.1202]], "relaxed_in": "r²SCAN", "before_relaxation": {"source": "a calculated one from the Alexandria database", "space_group": "Immm", "cell": {"a": 3.827, "b": 3.893, "c": 15.657}, "sites": [["V", "2a", 0, 0, 0], ["V", "4j", 0.5, 0, 0.3748], ["Pd", "4i", 0, 0, 0.2519], ["Pt", "2c", 0.5, 0.5, 0], ["Pt", "4j", 0.5, 0, 0.1188]]}}, "notes_on_the_results": {"notes": ["In its magnetic order, a distortion strains the crystal by up to 0.3% and shifts atoms by up to 0.03 Å, which is averaged out in the structure that is given."]}, "run_times": {"relaxation_and_ground_state": ["The learned potential PET-OMat, first guess at the structure, which DFT may not use (8 atoms): 9 s on 4 vCPUs (AMD EPYC).", "r²SCAN single point, 8 runs (8 atoms): from 13 s (384 k-points, light settings) to 38 s (384 k-points, spin-polarised, light settings) on 4 vCPUs (AMD EPYC), summing to 3.6 min.", "r²SCAN single point, 11 runs (spin-polarised): from 13 s (16 atoms, 196 k-points, light settings) to 46 s (16 atoms, 400 k-points) on 16 vCPUs, summing to 4.6 min.", "r²SCAN relaxation (8 atoms, 320 k-points, spin-polarised, 7 steps): 90 s on 16 vCPUs (AMD EPYC).", "r²SCAN relaxation, 2 runs (16 atoms, spin-polarised): 40 s (160 k-points, 6 steps) and 56 s (192 k-points, 7 steps) on 16 vCPUs (AMD EPYC).", "r²SCAN single point with band energies, 2 runs (16 atoms, 400 k-points, bands at 233 k-points, spin-polarised): 87 s to 2.3 min each on 16 vCPUs.", "r²SCAN single point with density of states (16 atoms, 96 k-points, 768-point k-mesh for the density of states, spin-polarised): 36 s on 16 vCPUs (AMD EPYC).", "r²SCAN+SOC single point with density of states (16 atoms, 96 k-points, 768-point k-mesh for the density of states): 3.5 min on 16 vCPUs (AMD EPYC).", "Together these used 4.4 vCPU-hours."]}}